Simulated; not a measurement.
{"formula": "Li4Rh2TlIn", "space_group": "P-4m2", "property": "optical response and colour of a metal", "method": {"name": "r²SCAN", "program": "dft", "known_error": "In our tests on 21 metals, its reflectance near 633 nm missed the measured one by 4 percentage points in the median, but by 19 to 28 in copper, TiN and AuAl₂, and in an earlier test by 38 in VN."}, "notes": ["The spectrum is that of independent particles, without local fields or spin–orbit coupling. The free electrons' damping isn't calculated, but taken as 0.1 eV. The transitions between bands are smeared by 0.1 eV, and their lifetimes, which would smooth peaks and dips, are left out.", "A reflectance is a flat surface's at normal incidence, and the colour is that of its mirror reflection in daylight. They and ε are means over polarisations. The film is free-standing and has that mean ε, and the sunlight is AM1.5G. The sphere is far smaller than the wavelength, and a value for a range is a mean over photon energy.", "The lowest plasmon is taken as the first energy at which ε₁ rises through zero with an ε₂ under 2, or under 5 if that zero is sharp. The strongest peak of energy loss can lie far higher. Over 8 eV ε₁ often grazes zero, so the plasmon can be many eV wide, and another zero could have counted. Its energy hasn't been tested against measurement."], "structure": {"cell": {"a": 4.457, "c": 6.292}, "sites": [["Li", "1a", 0, 0, 0], ["Li", "1c", 0.5, 0.5, 0.5], ["Li", "2g", 0, 0.5, 0.2502], ["Rh", "2g", 0, 0.5, 0.7429], ["Tl", "1b", 0.5, 0.5, 0], ["In", "1d", 0, 0, 0.5]], "relaxed_in": "r²SCAN", "starting_structure": "a calculated one from the Open Quantum Materials Database"}, "values": {"unscreened_plasma_energy_of_free_electrons_eV": 5.91, "least_unscreened_plasma_energy_over_polarisations_eV": 5.84, "polarisation_of_plasmon_and_onset": "none, as they are those of the mean ε", "lowest_plasmon_eV": 11.73, "interband_onset_eV": null, "reflectance_percent": {"450 nm": 53, "550 nm": 63, "633 nm": 67, "650 nm": 68}, "permittivity_at_633_nm": {"ε1": -10, "ε2": 12}, "interband_ε2": {"0.5 eV": 37, "0.75 eV": 45, "1 eV": 27, "1.25 eV": 16, "1.5 eV": 17, "2 eV": 11, "3 eV": 7.1, "5 eV": 2.7}, "plasmonic_quality_−ε1/ε2_at_633_nm": 0.88, "colour_CIELAB": {"L*": 83, "a*": 0, "b*": 9, "C*": 9}, "sunlight_absorbed_by_an_opaque_piece_percent": 30, "daylight_through_a_10_nm_film_percent": 37, "width_of_hyperbolic_range_eV": 0.0, "absorption_of_a_small_sphere_in_water_um2_per_um3": {"400 to 700 nm": 28, "700 to 1350 nm": 4.8}, "mean_interband_ε2_from_800_to_2500_nm": 30}, "ground_state": {"method": "r²SCAN", "program": "dft", "energy_above_hull_meV_per_atom": 9, "magnetic_order": "none"}, "notes_on_the_results": {"notes": ["The free electrons' plasma energy is 5.91 eV (5.9 across c and 5.8 along c). The mean ε₁ first rises through zero at 5.40 eV, but with an ε₂ of 2.2 that is too damped to count as a plasmon. With such a loss a zero counts only if its width is under a fifth of its energy, and this one's width is 1.56 eV. The lowest zero that is sharp, or has little loss, is the plasmon at 11.73 eV.", "Up to 8 eV, the mean ε₂ of the transitions between bands has local peaks of 60 at 0.6 eV and 6.2 at 7.4 eV. It is already over 1 at 0.3 eV, the lowest energy that is looked at, so no onset is given. A clear window, in which it stays under 1 just above the plasmon, is looked for only where the plasmon lies under 5 eV.", "Between 0.5 and 5 eV, a small sphere of it in water absorbs with its most prominent peak at 4.48 eV, where its cross-section for each volume is 136 μm² per μm³ and ε is −2.3 + 3.0i. The sphere's plasmon needs ε₁ near −3.5 and a small ε₂.", "From 5.33 eV to 5.43 eV, ε₁ is negative for one polarisation and positive for another. But to count as hyperbolic it has to be larger in size than ε₂ in both, and no such range is 0.05 eV wide. Within that stretch it comes nearest at 5.38 eV, where ε is −0.20 + 2.2i across c and 0.17 + 2.2i along c."]}, "run_times": {"this_property": ["r²SCAN single point with independent-particle optics (8 atoms, 490 k-points, 245-point k-mesh for the optics, 89 bands, k·p interpolation between the k-points): 76 s on 4 vCPUs (Intel Xeon)."]}}